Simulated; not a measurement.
{"formula": "RhSn2", "space_group": "I4/mcm", "property": "relaxed structure and formation energy", "method": {"name": "r²SCAN", "program": "dft", "known_error": "On alloys and other crystals with few anions or none in our tests, it missed measured formation enthalpies by 0.05 eV per atom and volumes by 1.5% on average."}, "notes": ["A learned potential took the relaxation's first steps, and DFT finished it. No distortion of lower symmetry was looked for, except any that an order of spins or orbitals brings, so the crystal may be unstable against one.", "The values with spin–orbit coupling rest on a further run, with no atom moved. All the others leave it out.", "The hull is built from a list of measured and predicted phases of these elements, in the same method. Most of those were relaxed by a learned potential and then loosely by DFT, which in a few left the potential's cell as it was.", "In our tests the cohesive energies of 22 transition metals missed by 0.4 eV per atom on average, and a compound carries its elements' errors in proportion.", "The states at the Fermi level are averaged over about 0.1 eV.", "The formation energy is relative to fcc Rh and grey Sn.", "A real form can lie above another if it is made at high pressure or temperature. DFT can also misrank two forms, as r²SCAN puts rutile above anatase, and hcp Co above bcc.", "r²SCAN puts grey tin, the reference for Sn, about 0.1 eV per atom too far below white tin, the metal (against the real difference in Mehl et al., arXiv:2010.07168). So a metal's formation energy can be about 0.1 eV too high for each Sn atom, as our fit to measured intermetallics also finds, with a wide scatter. That changes its energy above the hull only where elemental Sn is a competing phase."], "values": {"formation_energy_eV_per_atom": -0.356, "energy_above_hull_meV_per_atom": 51, "cohesive_energy_eV_per_atom": 4.34, "band_gap_eV": 0.0, "states_at_fermi_level_per_eV_per_atom": 0.39, "unenhanced_sommerfeld_coefficient_mJ_per_K2_per_mol_of_atoms": 0.92, "density_g_per_cm3": 9.56, "volume_Å3_per_atom": 19.7, "magnetic_order": "none", "formation_energy_with_spin_orbit_eV_per_atom": -0.35, "band_gap_with_spin_orbit_eV": 0.0, "states_at_fermi_level_with_spin_orbit_per_eV_per_atom": 0.39, "dimensions_of_bonding": 3, "is_polar": false, "nearest_neighbours_Å": {"Rh–Sn": 2.8}, "neighbours": {"Rh": "8 Sn at 2.80 Å and 2 Rh at 2.86 Å", "Sn": "4 Rh at 2.80 Å and 11 Sn at 2.95 to 3.54 Å"}, "lowest_mixture_of_other_formulas": [{"formula": "Rh3Sn7", "space_group": "Im-3m", "share_of_atoms": 0.714, "formation_energy_eV_per_atom": -0.337, "structure_is_by_analogy": true}, {"formula": "Rh5Sn7", "space_group": "I4mm", "share_of_atoms": 0.286, "formation_energy_eV_per_atom": -0.453, "structure_is_by_analogy": true}], "energy_above_that_mixture_meV_per_atom": 14}, "measured": ["Measured at an unlisted temperature: a = 6.410 Å and c = 5.656 Å (Havinga et al., Journal of the Less-Common Metals 27, 169, 1972; COD 1523795). The relaxed volume is 1.7% larger. In the measured cell, the relaxed fractional coordinates put every atom within 0.02 Å of its measured place.", "Measured: band gap 0 eV (C16, a metal, no gap).", "Measured on RhSn2 (CoGe2 type): density 9.39 g/cm³ (low-temperature form).", "Measured: volume 19.25 Å³/atom (diffraction)."], "structure": {"cell": {"a": 6.428, "c": 5.722}, "sites": [["Rh", "4a", 0, 0, 0.25], ["Sn", "8h", 0.1625, 0.6625, 0]], "relaxed_in": "r²SCAN", "before_relaxation": {"source": "a measured one from the Crystallography Open Database", "space_group": "I4/mcm", "cell": {"a": 6.41, "c": 5.656}, "sites": [["Rh", "4a", 0, 0, 0.25], ["Sn", "8h", 0.1605, 0.6605, 0]]}}, "notes_on_the_results": {"notes": ["The crystal lies 51 meV per atom above another structure of this formula, one built by analogy with a form of IrSn₂, in space group Fm-3m. That structure has a formation energy of −0.407 eV per atom and 21.3 Å³ per atom, and is listed with 3 atoms in its primitive cell. On its own mesh of k-points, that structure's gap is zero in r²SCAN.", "The relaxed crystal is itself among the listed phases, one from the Materials Project, and the Materials Project or the COD lists a sample in its space group.", "No lower state came from starting with parallel spins."]}, "run_times": {"relaxation_and_ground_state": ["r²SCAN single point, 5 runs (6 atoms): from 3 s (256 k-points, light settings) to 28 s (256 k-points, spin-polarised, light settings) on 4 vCPUs, summing to 60 s.", "r²SCAN relaxation (6 atoms, 7×7×7 k-mesh, 5 steps): 38 s on 4 vCPUs (Intel Xeon).", "r²SCAN single point with band energies (6 atoms, 360 k-points, bands at 163 k-points): 32 s on 4 vCPUs (Intel Xeon).", "r²SCAN single point with density of states (6 atoms, 192 k-points, 1,536-point k-mesh for the density of states): 23 s on 4 vCPUs (Intel Xeon).", "r²SCAN+SOC single point with density of states (6 atoms, 192 k-points, 1,536-point k-mesh for the density of states): 33 s on 16 vCPUs (AMD EPYC).", "Together these used 19 vCPU-minutes."]}}